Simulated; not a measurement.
{"formula": "BiAlIrO6", "space_group": "P-31c", "property": "refractive index and optical absorption", "method": {"name": "r²SCAN by independent particles, moved to HSE06's gap, without excitons, local fields, phonons or spin–orbit coupling", "program": "dft", "known_error": "In our test on PbTe, whose gap spin–orbit coupling nearly closes, this method falsely made it a solar cell of 28% efficiency."}, "notes": ["Spin–orbit coupling, which is left out, may change the gap and this spectrum.", "The onsets share the error of HSE06's gap. In our one test on a magnet of a 4d or 5d metal HSE06's gap was about 2 eV wider than the measured one, and in 44 magnetic insulators of 3d metals it missed by 0.7 eV on average.", "The remaining notes are on the crystal's structure and ground state.", "The magnetic orders were compared without spin–orbit coupling, which is strong on Ir, and can change which is lowest.", "r²SCAN can choose the wrong magnetic order, or give one to a crystal that really has none."], "caution": "Some of these results are doubtful; see the notes after them.", "values": {"refractive_index_at_long_wavelengths": 3.61, "electronic_permittivity": 13.1, "refractive_index_at_589_nm": 2.07, "refractive_index_at_589_nm_by_polarisation": {"across c": 2.12, "along c": 1.98}, "birefringence_at_long_wavelengths": 0.231, "birefringence_at_589_nm": 0.75, "abbe_number": null, "onset_of_direct_absorption_at_1_per_μm_eV": 0.84, "onset_above_band_gap_eV": 0.21, "onset_of_direct_absorption_at_10_per_μm_eV": 1.06, "direct_absorption_at_589_nm_per_μm": 34, "efficiency_of_an_ideal_solar_cell_0.5_μm_thick_by_direct_absorption_percent": 18.6}, "structure": {"cell": {"a": 5.059, "c": 9.834}, "sites": [["Bi", "2b", 0, 0, 0], ["Al", "2c", "1/3", "2/3", 0.25], ["Ir", "2d", "2/3", "1/3", 0.25], ["O", "12i", 0.0043, 0.3724, 0.1434]], "relaxed_in": "r²SCAN", "starting_structure": "a calculated one from the Alexandria database"}, "ground_state": {"method": "r²SCAN", "program": "dft", "energy_above_hull_meV_per_atom": 24, "magnetic_order": "antiferromagnetic"}, "notes_on_the_results": {"notes": ["Spin–orbit coupling takes much of r²SCAN's gap, so this spectrum, which lacks it, may be far from the real one.", "Every transition is moved up by 0.53 eV, which makes the least direct gap 0.69 eV, as in HSE06. The band gap in HSE06 is 0.64 eV, and without phonons nothing is absorbed between the two.", "The transition across r²SCAN's least direct gap is forbidden or nearly so: its Kane energy 2|p|²/m is under 0.01 eV. The first transition at that point whose mean Kane energy is 1 eV or more lies 2.47 eV higher.", "Some polarisation reaches 1 per μm at 0.76 eV, and at 0.92 eV all of them do, a spread of 0.15 eV. By axis, it is first reached at 0.88 eV across c and 0.79 eV along c.", "Up to 8 eV, the mean ε₂, smoothed, has peaks of 18 at 1.3 eV and 7.0 at 7.0 eV.", "Light of 589 nm lies above the direct gap, so the index there is the real part of a complex one, which we haven't tested and which can change fast with the wavelength. The mean index rises by 0.0169 from 656 to 486 nm, for an Abbe number of 62.5, which doesn't count, since the crystal absorbs at or near those wavelengths.", "Sunlight (AM1.5G) offers 61.1 mA/cm² above the band gap of 0.64 eV, of which a film 500 nm thick on a mirror, with no reflection at its front, absorbs 55.6 by direct transitions. With only the radiative loss of a perfect absorber with that gap, a film's efficiency would be 18.6%. That is as uncertain as the absorption near the edge.", "The shift exceeds the gap that it corrects, so the strength of the absorption near the edge is uncertain. Where that absorption is strong, the index is uncertain too, even at long wavelengths. In a magnet one shift for all transitions is crude, and those within an ion's own shell, which colour many such crystals, are missing. Its magnetic order, with its orbitals, has less symmetry than the given structure, and so adds to any difference between polarisations. Domains, or warmth, would average that part out. With Bi, spin–orbit coupling could lower the edge by anything from almost nothing to about 1.2 eV, depending on which states form it. If p, d or f levels of Bi and Ir form a band edge, spin–orbit coupling mixes them, which can brighten a weak or forbidden transition, though not one that parity forbids, and can shrink the spread between polarisations.", "The order of its spins splits polarisations that the given structure makes alike, so the spread of the onsets is unsure, and the birefringence may owe something to that order.", "HSE06 can hold up moments and open a false gap in a compound of a 4d or 5d metal that is really a metal, as many ruthenates and molybdates are.", "The remaining notes are on the crystal's structure and ground state.", "Without a U, the gap in r²SCAN of a compound with moments on an open d shell can be several times too narrow."]}, "run_times": {"this_property": ["HSE06 single point with band energies, 2 runs (36 atoms, 16 k-points, spin-polarised): 1.8 min (bands at 9 k-points) and 1.9 min (bands at 5 k-points) on 16 vCPUs (AMD EPYC).", "PBEsol+U single point, 6 runs (36 atoms, 6 k-points, spin-polarised): 11 to 22 s each on 4 vCPUs (AMD EPYC), summing to 1.7 min.", "PBEsol+U search for the lowest filling of the orbitals (36 atoms, 6 k-points, spin-polarised, light settings): 29 s on 4 vCPUs (AMD EPYC).", "HSE06 single point with band energies (36 atoms, 16 k-points, bands at 9 k-points, spin-polarised): 13 min on 16 vCPUs (AMD EPYC).", "r²SCAN single point with independent-particle optics, 2 runs (36 atoms, 90 k-points, spin-polarised): 38 s (1 k-point for the optics, 61 empty bands) and 30 min (118 empty bands) on 16 vCPUs (AMD EPYC).", "Together these used 13 vCPU-hours."]}}